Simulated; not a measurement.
{"formula": "LiNbO3", "space_group": "R3c", "property": "electronic permittivity and Born charges", "method": {"name": "HSE06 perturbation theory, with the ions held, on the structure from r²SCAN", "program": "dft", "known_error": "In our tests of HSE06 on 19 crystals without moments, the electronic permittivity was typically 2% from the measured one, and at worst 35% too low."}, "notes": ["The indices and the reflectance, at normal incidence, hold well below the gap and above the vibrations, and the polarisability is by Clausius and Mossotti's relation. A single permittivity is a mean over directions, and the single index and the reflectance follow from the mean electronic permittivity. The principal indices are listed lowest first, and the birefringence is their spread.", "Tensors have x along a and y in the plane of a and b, and a Born tensor is that of the atom at its site's listed position, with a row for each direction of the field.", "The structure's stability wasn't tested in HSE06.", "The remaining notes are on the crystal's structure and ground state.", "In a wide-gap oxide of Ti, V, Nb, Ta, Mo or W, the gap in r²SCAN is typically 0 to 15% below the measured edge of absorption, by our tests."], "values": {"electronic_permittivity": 4.57, "refractive_index": 2.14, "principal_refractive_indices": [2.097, 2.159, 2.159], "birefringence": 0.062, "reflectance_below_the_gap": 0.132, "electronic_polarisability_Å3_per_formula_unit": 6.87, "electronic_permittivity_tensor": [[4.66, 0, 0], [0, 4.66, 0], [0, 0, 4.4]], "born_charges_e": [{"site": "Li", "mean": 1.15, "tensor": [[1.21, 0.25, 0], [-0.25, 1.21, 0], [0, 0, 1.03]]}, {"site": "Nb", "mean": 6.89, "tensor": [[7.12, 1.43, 0], [-1.43, 7.12, 0], [0, 0, 6.42]]}, {"site": "O", "mean": -2.68, "tensor": [[-1.59, 0.27, 0.16], [0.36, -3.96, -1.74], [0.16, -1.62, -2.48]]}]}, "measured": ["The measured electronic permittivity is 4.6, along c (quoted by Li et al., Scientific Reports, 2016).", "The measured refractive index is 2.13, for light of 1,550 nm polarised along c (quoted by Zhu et al., arXiv:2102.11956, 2021).", "The measured refractive index is 2.21, for light of 1,550 nm polarised in the basal plane (quoted by Zhu et al., arXiv:2102.11956, 2021).", "An index that is measured with visible or near-infrared light lies above its long-wavelength limit, and the more so the nearer the light is to the gap.", "Measured: electronic permittivity 4.5 (single crystal, at 1060 nm, square of refractive index at 1.06 um).", "Measured: refractive index 2.15 (at 1300 nm).", "Measured: refractive index 2.23.", "Measured: refractive index 2.3 (single crystal, birefringent).", "Measured: size of the birefringence 0.09 (single crystal, at 589 nm).", "Measured: size of the birefringence 0.0919 (single crystal, at 600 nm)."], "structure": {"cell": {"a": 5.138, "c": 13.885}, "sites": [["Li", "6a", 0, 0, 0], ["Nb", "6a", 0, 0, 0.218], ["O", "18b", 0.0448, 0.3436, 0.281]], "relaxed_in": "r²SCAN", "starting_structure": "a measured one from the Crystallography Open Database"}, "ground_state": {"method": "r²SCAN", "program": "dft", "energy_above_hull_meV_per_atom": 0, "magnetic_order": "none"}, "run_times": {"this_property": ["HSE06 single point (10 atoms, 3×3×3 k-mesh): 10 s on 16 vCPUs (AMD EPYC).", "HSE06 DFPT permittivity and Born charges with their ground state (10 atoms, 3×3×3 k-mesh, 4×4×4 k-mesh for the field's response in a reduced basis, 3×3×3 k-mesh for the exact exchange in that response): 4.4 min on 16 vCPUs (Intel Xeon).", "Together these used 74 vCPU-minutes."]}}